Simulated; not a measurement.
{"formula": "Ni2FeS4", "space_group": "Imma", "property": "electric field gradients and quadrupole couplings", "method": {"name": "r²SCAN", "program": "our DFT code", "known_error": "In our tests on 74 crystals, none a known magnet or with a U, 83 quadrupole couplings lay typically 10% from the measured ones, but small ones can be far off, and in four salts with nearly degenerate d orbitals Fe's Mössbauer splittings were mostly 1.6 to 3 times too large."}, "notes": ["The gradients are for atoms at rest. Vzz is the tensor's principal value of largest size. A coupling is the size of eQVzz/h, for the isotope's tabulated quadrupole moment Q (Stone, IAEA, INDC(NDS)-0833, 2021). A site's number counts its element's sites in the structure's order.", "The gradients are those of the magnetic state, whose order, uneven filling of the orbitals or slight distortion can give a site a gradient or an asymmetry that the structure's symmetry forbids. Where it makes a site's atoms differ, the largest is given. An NQR line leaves out the hyperfine field of that order, which would split it.", "The remaining notes are on the crystal's structure and ground state.", "Without a U, r²SCAN can turn an insulating sulfide or selenide with moments into a metal, as r²SCAN did GaV₄S₈ in our tests, though most such metals had no gap in HSE06 either.", "r²SCAN can give a metal moments that are too large, or that the real one lacks, and can choose the wrong order."], "caution": "Some of these results are doubtful; see the notes after them.", "values": {"sites": {"Ni1": {"Vzz_1e21_V_per_m2": -2.35, "asymmetry": 0.58, "isotope": "61Ni", "quadrupole_coupling_size_MHz": 9.22, "highest_NQR_line_MHz": 4.86}, "Ni2": {"Vzz_1e21_V_per_m2": -0.76, "asymmetry": 0.78, "isotope": "61Ni", "quadrupole_coupling_size_MHz": 2.99, "highest_NQR_line_MHz": 1.64}, "Fe": {"Vzz_1e21_V_per_m2": -7.52, "asymmetry": 0.17}, "S1": {"Vzz_1e21_V_per_m2": 2.63, "asymmetry": 0.0, "Vzz_axis": "along c (towards a neighbouring Ni)", "isotope": "33S", "quadrupole_coupling_size_MHz": 4.41, "highest_NQR_line_MHz": 2.2}, "S2": {"Vzz_1e21_V_per_m2": -3.52, "asymmetry": 0.11, "Vzz_axis": "towards a neighbouring Fe", "isotope": "33S", "quadrupole_coupling_size_MHz": 5.9, "highest_NQR_line_MHz": 2.96}}}, "structure": {"cell": {"a": 6.498, "b": 6.73, "c": 9.427}, "sites": [["Ni", "4a", 0, 0, 0], ["Ni", "4e", 0, 0.25, 0.6273], ["Fe", "4c", 0.25, 0.25, 0.25], ["S", "8h", 0, 0.0148, 0.2424], ["S", "8i", 0.2363, 0.25, 0.0102]], "relaxed_in": "r²SCAN", "starting_structure": "a calculated one from the Alexandria database"}, "ground_state": {"method": "r²SCAN", "program": "our DFT code", "energy_above_hull_meV_per_atom": 33, "magnetic_order": "ferrimagnetic"}, "notes_on_the_results": {"notes": ["By Löwdin's projections, S1's p orbital along the axis of Vzz holds 1.50 electrons, and the two across it 1.53 each on average; S2's p orbital along the axis of Vzz holds 1.56 electrons, and the two across it 1.50 each on average. These counts move charge from anions to cations, so they compare only between sites with like neighbours, and to about 0.03 electron. In our tests an imbalance of under 0.2 electron followed the gradient poorly.", "The gradient at Ni1 and Ni2 is less sure than the known error says. In our repeats of gradients over 0.3 × 10²¹ V/m² that passed our other checks, our DFT code's and VASP's sizes differed by over a quarter at 17 of 48 sites of Ni and 12 of 44 of Ir, against 4% of all others.", "At Ni1, Ni2 and Fe, a coarser mesh of k-points may change the gradient by up to a quarter, or by 0.04 × 10²¹ V/m² where it is small.", "The remaining notes are on the crystal's structure and ground state.", "The crystal lies 33 meV per atom above another structure of this formula, one from the Materials Project in space group Fd-3m."]}, "run_times": {"this_property": ["Our DFT code, r²SCAN single point with electric field gradients, 2 runs (14 atoms, spin-polarised): 76 s (432 k-points) and 2.2 min (10×10×10 k-mesh) on 16 vCPUs (Intel Xeon).", "Our DFT code, r²SCAN single point (14 atoms, 432 k-points, spin-polarised): 34 s on 16 vCPUs (AMD EPYC).", "Together these used 65 vCPU-minutes."]}}